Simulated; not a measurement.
{"formula": "Dy", "space_group": "P6_3/mmc", "property": "relaxed structure and ground state", "method": {"name": "AM05", "program": "VASP 6.6.1", "in_general": "The crystal is relaxed with density functional theory in VASP, a plane-wave PAW code, using AM05, a GGA functional, with spin. DFT starts from a learned potential's guess (PET-MAD or PET-OMat) where that lies near the starting structure, and from the starting structure too where the guess goes far. A few collinear magnetic orders are tried wherever a moment survives, and the relaxation keeps the starting symmetry unless such an order lowers it. All this is at 0 K, for perfectly ordered crystals, without zero-point energy, spin–orbit coupling, a Hubbard U or long-range dispersion forces. VASP gives the energies, forces and stresses, and our own optimiser moves the atoms and the cell, with the stress corrected for the finite cutoff.", "caveats": ["Holding 4f in the core can leave false steps in formation energy against La and Lu, which keep it in the valence. We haven't measured them in AM05. A frozen 4f shell overstates the lanthanides' contraction. In our r²SCAN tests against measured cells, insulators' volumes were typically 2% too large with Pr or Nd and 1 to 2% too small with Dy to Tm, against 0.5% too large with Y, La or Lu.", "Our PAW files hold the 4f electrons of Dy in the core, as those of a trivalent ion, so its 4f moments and levels are left out unless a method treats that shell by name."]}, "notes": ["Dy is calculated as trivalent, with its 4f electrons held in the core, so their moment and levels are left out.", "Holding 4f in the core can leave false steps in formation energy against La and Lu, which keep it in the valence. We haven't measured them in AM05. A frozen 4f shell overstates the lanthanides' contraction. In our r²SCAN tests against measured cells, insulators' volumes were typically 2% too large with Pr or Nd and 1 to 2% too small with Dy to Tm, against 0.5% too large with Y, La or Lu."], "values": {"volume_Å3_per_atom": 30.38, "density_g_per_cm3": 8.88, "formation_energy_eV_per_atom": 0.0, "band_gap_eV": 0.0, "magnetic_order_without_4f_moments": "none"}, "structure": {"cell": {"a": 3.555, "c": 5.55}, "sites": [["Dy", "2c", "1/3", "2/3", 0.25]], "relaxed_in": "AM05", "starting_structure": "a measured one from the Crystallography Open Database", "before_relaxation": {"space_group": "P6_3/mmc", "cell": {"a": 3.59, "c": 5.647}, "sites": [["Dy", "2c", "1/3", "2/3", 0.25]]}}, "measured": ["Measured at an unlisted temperature: a = 3.590 Å and c = 5.647 Å (Spedding et al., Acta Crystallographica, 1956; COD 9010993). The relaxed volume is 3.6% smaller."], "notes_on_the_results": {"notes": ["Relaxed Dy: space group P6_3/mmc, 2 atoms in the primitive cell, 30.38 Å³ per atom, 8.88 g/cm³", "Neighbours: Dy has 12 Dy (6 at 3.45 and 6 at 3.56 Å) [anticuboctahedron].", "Formation energy: 0.000 eV per atom, from hcp Dy (space group P6_3/mmc).", "Magnetism: no moments. No lower state came from starting with parallel or opposed spins. Dy's 4f moment is left out, since its 4f electrons are held in the core.", "Band gap (AM05): none, so it is a metal. The density of states at the Fermi level, averaged over about 0.1 eV, is 1.80 per eV per atom."]}, "run_times": {"this_calculation": ["VASP, AM05 single point, 7 runs (light settings): from 7 s (2 atoms, 847 k-points) to 39 s (4 atoms, 378 k-points, spin-polarised) on 16 vCPUs, summing to 2.1 min.", "The learned potential PET-OMat, finite-difference Hessian to precondition DFT's relaxation, 2 runs (2 atoms): 10 to 12 s each on 4 vCPUs (AMD EPYC).", "VASP, AM05 relaxation, 2 runs (2 atoms, 4 steps): 26 s (847 k-points) and 49 s (2,250 k-points) on 16 vCPUs (AMD EPYC).", "VASP, AM05 single point with band energies (2 atoms, 847 k-points, bands at 174 k-points): 14 s on 16 vCPUs (AMD EPYC).", "Together these used 58 vCPU-minutes."]}}